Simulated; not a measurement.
{"formula": "Nd2S3", "space_group": "Pnma", "property": "electric field gradients and quadrupole couplings", "method": {"name": "r²SCAN", "program": "our DFT code", "known_error": "In our tests on 74 crystals, 83 quadrupole couplings of various elements lay typically 10% from the measured ones, and within 25% four times in five, though small ones can be far off."}, "notes": ["The gradients are for atoms at rest. Vzz is the tensor's principal value of largest size. A coupling is the size of eQVzz/h, for the isotope's tabulated quadrupole moment Q (Stone, IAEA, INDC(NDS)-0833, 2021). A site's number counts its element's sites in the structure's order.", "Any hyperfine field from the 4f moments of Nd is left out.", "The remaining notes are on the crystal's structure and ground state.", "Nd is calculated as trivalent, with its 4f electrons held in the core, so their moment and levels are left out. Its PAW file is pslibrary's, regenerated with an added f projector that was set by agreement with VASP."], "caution": "Some of these results are doubtful; see the notes after them.", "values": {"sites": {"Nd1": {"Vzz_1e21_V_per_m2": null}, "Nd2": {"Vzz_1e21_V_per_m2": null}, "S1": {"Vzz_1e21_V_per_m2": -3.92, "asymmetry": 0.3, "Vzz_axis": "along b", "isotope": "33S", "quadrupole_coupling_size_MHz": 6.59, "highest_NQR_line_MHz": 3.34}, "S2": {"Vzz_1e21_V_per_m2": 3.72, "asymmetry": 0.87, "Vzz_axis": "along b", "isotope": "33S", "quadrupole_coupling_size_MHz": 6.24, "highest_NQR_line_MHz": 3.5}, "S3": {"Vzz_1e21_V_per_m2": -2.77, "asymmetry": 0.83, "Vzz_axis": "towards a neighbouring Nd", "isotope": "33S", "quadrupole_coupling_size_MHz": 4.65, "highest_NQR_line_MHz": 2.58}}}, "structure": {"cell": {"a": 7.514, "b": 4.055, "c": 15.687}, "sites": [["Nd", "4c", 0.1444, 0.25, 0.2041], ["Nd", "4c", 0.2648, 0.25, 0.956], ["S", "4c", 0.0098, 0.25, 0.3911], ["S", "4c", 0.1466, 0.25, 0.7811], ["S", "4c", 0.374, 0.25, 0.5673]], "relaxed_in": "r²SCAN", "starting_structure": "a calculated one from the Materials Project"}, "ground_state": {"method": "r²SCAN", "program": "our DFT code", "energy_above_hull_meV_per_atom": 0, "magnetic_order_without_4f_moments": "none"}, "notes_on_the_results": {"notes": ["In 10²¹ V/m², Vzz comes out as −8.01 (asymmetry 0.18) at Nd1 and −6.6 (asymmetry 0.29) at Nd2. That isn't given as a value, since the 4f electrons are frozen as a round shell, which leaves out their own gradient.", "By Löwdin's projections, S1's p orbital along the axis of Vzz holds 1.65 electrons, and the two across it 1.58 each on average; S2's p orbital along the axis of Vzz holds 1.55 electrons, and the two across it 1.61 each on average; S3's p orbital along the axis of Vzz holds 1.64 electrons, and the two across it 1.58 each on average. These counts move charge from anions to cations, so they compare only between sites with like neighbours, and to about 0.03 electron. In our tests an imbalance of under 0.2 electron followed the gradient poorly.", "Where the asymmetry is near 1, Vzz's sign and axis say little.", "The remaining notes are on the crystal's structure and ground state.", "Learned potentials relaxed some other structures of this formula and put them higher, and DFT didn't calculate them, so one may still be lower.", "At its size, the gap in r²SCAN is typically 20 to 40% too narrow, by our tests, and can be under half the real one."]}, "run_times": {"this_property": ["Our DFT code, r²SCAN single point with electric field gradients (20 atoms, 80 k-points): 20 s on 4 vCPUs (AMD EPYC).", "Our DFT code, r²SCAN single point (20 atoms, 80 k-points): 23 s on 4 vCPUs (AMD EPYC).", "Together these used 2.9 vCPU-minutes."]}}